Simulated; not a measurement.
{"formula": "TiCoNiZn", "space_group": "F-43m", "property": "magnetic moments under pressure", "method": {"name": "r²SCAN, from cells of slightly less and more volume with the shape and atoms relaxed, at 0 K", "program": "dft", "known_error": "In our tests of r²SCAN on three strongly magnetic metals, the net moment's fall with pressure was within 12% of the measured one in two of them, but three times too small in YFe₂, and in 29 crystals whose d ln m/d ln V was 1 or more, another meta-GGA found no magnetic order in half, and typically differed by a factor of two in the rest."}, "notes": ["The remaining notes are on the crystal's structure and ground state.", "r²SCAN can give a metal moments that are too large, or that the real one lacks, and can choose the wrong order."], "values": {"log_moment_slope_with_log_volume": 1.41, "hydrostatic_bulk_modulus_GPa": 170}, "structure": {"cell": {"a": 5.817}, "sites": [["Ti", "4a", 0, 0, 0], ["Co", "4c", 0.25, 0.25, 0.25], ["Ni", "4d", 0.75, 0.75, 0.75], ["Zn", "4b", 0.5, 0.5, 0.5]], "relaxed_in": "r²SCAN", "starting_structure": "a calculated one from the Open Quantum Materials Database"}, "ground_state": {"method": "r²SCAN", "program": "dft", "energy_above_hull_meV_per_atom": 0, "magnetic_order": "antiferromagnetic"}, "notes_on_the_results": {"notes": ["With 2% less and more volume (steps of 0.02 in ln V), and the shape and atoms relaxed, in the same magnetic order, the pressure changes by +3.56 and −3.25 GPa, which is a bulk modulus of 170 GPa.", "The integral of the spin density's size, which is 0.49 μB per atom, changes by −2.83% when squeezed and by +2.81% when stretched, so d ln m/d ln V is 1.41."]}, "run_times": {"this_property": ["r²SCAN relaxation in a fixed cell, 5 runs (8 atoms, 864 k-points, spin-polarised, 1 step): 10 to 29 s each on 16 vCPUs, summing to 98 s."]}}